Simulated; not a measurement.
{"formula": "CdS", "space_group": "P6_3mc", "property": "electric field gradients and quadrupole couplings", "method": {"name": "r²SCAN+rVV10", "program": "dft", "known_error": "In our tests on 74 crystals, 83 quadrupole couplings of various elements lay typically 10% from the measured ones, and within 25% four times in five, though small ones can be far off."}, "notes": ["The gradients are for atoms at rest. Vzz is the tensor's principal value of largest size. A coupling is the size of eQVzz/h, for the isotope's tabulated quadrupole moment Q (Stone, IAEA, INDC(NDS)-0833, 2021). A site's number counts its element's sites in the structure's order.", "The remaining notes are on the crystal's structure and ground state.", "A crystal with this formula and space group has been made, but this one began from another, predicted structure, and needn't have the same arrangement of atoms.", "The gap in r²SCAN+rVV10 is typically 20 to 30% too narrow, by our tests."], "values": {"sites": {"Cd1": {"Vzz_1e21_V_per_m2": 0.37, "asymmetry": 0.0}, "Cd2": {"Vzz_1e21_V_per_m2": -0.027, "asymmetry": 0.0}, "S1": {"Vzz_1e21_V_per_m2": -0.045, "asymmetry": 0.0, "Vzz_axis": "along c (towards a neighbouring Cd)", "isotope": "33S", "quadrupole_coupling_size_MHz": 0.076, "highest_NQR_line_MHz": 0.038}, "S2": {"Vzz_1e21_V_per_m2": 0.021, "asymmetry": 0.0, "Vzz_axis": "along c (towards a neighbouring Cd)", "isotope": "33S", "quadrupole_coupling_size_MHz": 0.035, "highest_NQR_line_MHz": 0.017}}}, "structure": {"cell": {"a": 4.141, "c": 13.489}, "sites": [["Cd", "2a", 0, 0, 0], ["Cd", "2b", "1/3", "2/3", 0.2502], ["S", "2a", 0, 0, 0.188], ["S", "2b", "1/3", "2/3", 0.4382]], "relaxed_in": "r²SCAN+rVV10", "starting_structure": "a calculated one from the Alexandria database"}, "ground_state": {"method": "r²SCAN+rVV10", "program": "dft", "energy_above_hull_meV_per_atom": 0, "magnetic_order": "none"}, "notes_on_the_results": {"notes": ["By Löwdin's projections, S1's p orbital along the axis of Vzz holds 1.75 electrons, and the two across it 1.75 each on average; S2's p orbital along the axis of Vzz holds 1.75 electrons, and the two across it 1.75 each on average. These counts move charge from anions to cations, so they compare only between sites with like neighbours, and to about 0.03 electron. In our tests an imbalance of under 0.2 electron followed the gradient poorly."]}, "run_times": {"this_property": ["r²SCAN+rVV10 single point with electric field gradients (8 atoms, 243 k-points): 12 s on 4 vCPUs (AMD EPYC).", "r²SCAN+rVV10 single point (8 atoms, 243 k-points): 14 s on 4 vCPUs (AMD EPYC).", "Together these used 1.7 vCPU-minutes."]}}